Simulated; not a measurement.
{"formula": "CsRbGd2O4", "space_group": "P-6m2", "property": "effective masses", "method": {"name": "r²SCAN without spin–orbit coupling or phonons, as the bare bands' conductivity masses, averaged over each edge's carriers at 300 K", "program": "The DFT code and BoltzTraP2 26.3.1", "known_error": "We have no test on magnets or on bands as narrow as its holes', whose masses depend strongly on the functional, and whose real carriers often hop as small polarons."}, "notes": ["A carrier's mass is the harmonic mean over directions.", "The distance to the next band is the least at one k-point, among the states within 0.1 eV of the edge.", "The masses are averaged over magnetic domains.", "Spin–orbit coupling on its heavy atoms can change the masses markedly.", "The moments are held in their order, which a real crystal may have lost at 300 K. Another order, even of nearly the same energy, can halve or double a heavy mass.", "The remaining notes are on the crystal's structure and ground state.", "The gap in r²SCAN is typically 20 to 30% too narrow, by our tests.", "r²SCAN can choose the wrong magnetic order, or give one to a crystal that really has none."], "values": {"electron_mass_mₑ": 0.67, "electron_masses_by_direction_mₑ": {"in the ab plane": 0.47, "along c": 4.1}, "electron_density_of_states_mass_mₑ": 1.6, "effective_density_of_conduction_states_at_300_K_per_cm3": 5e+19, "distance_to_the_next_conduction_band_of_its_spin_eV": 0.04, "hole_mass_mₑ": 6.9, "hole_masses_by_direction_mₑ": {"in the ab plane": 5.4, "along c": 17}, "hole_density_of_states_mass_mₑ": 12, "effective_density_of_valence_states_at_300_K_per_cm3": 1.1e+21, "distance_to_the_next_valence_band_of_its_spin_eV": 0.0}, "structure": {"cell": {"a": 3.565, "c": 13.366}, "sites": [["Cs", "1a", 0, 0, 0], ["Rb", "1d", "1/3", "2/3", 0.5], ["Gd", "2i", "2/3", "1/3", 0.2569], ["O", "2g", 0, 0, 0.3433], ["O", "2h", "1/3", "2/3", 0.1709]], "relaxed_in": "r²SCAN", "starting_structure": "a calculated one from the Open Quantum Materials Database"}, "ground_state": {"method": "r²SCAN", "program": "dft", "energy_above_hull_meV_per_atom": 1, "magnetic_order": "antiferromagnetic"}, "notes_on_the_results": {"notes": ["The magnetic cell is twice as large as the crystal's primitive cell. That folds the bands, so the next band can be the same one, brought from another wavevector."]}, "run_times": {"this_property": ["r²SCAN single point with band energies, 7 runs (16 atoms, 288 k-points, spin-polarised): from 26 s (bands at 47 k-points) to 3.5 min (bands at 204 k-points) on 16 vCPUs, summing to 13 min.", "BoltzTraP2, band interpolation and Boltzmann transport (16 atoms, 22 bands, 707 irreducible k-points): 26 s on 4 vCPUs (Intel Xeon).", "Together these used 3.5 vCPU-hours."]}}